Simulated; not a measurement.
{"formula": "MgGaVO4", "space_group": "P4_122", "property": "band gap and magnetic moments under pressure", "method": {"name": "r²SCAN+U (U = 1 eV on V), from cells of slightly less and more volume with the shape and atoms relaxed, at 0 K", "program": "dft", "known_error": "In our tests of r²SCAN on nine mostly stiff crystals without moments, the gap's dE/d ln V was on average 1.0 eV from the measured one and its dE/dP 7 meV per GPa, though a soft crystal's error per GPa can be many times that, and those tests say nothing of a magnet's slopes."}, "notes": ["The remaining notes are on the crystal's structure and ground state.", "In our tests on oxides, the gap in r²SCAN with a U missed measured ones by 0.5 eV on average, and was about as often too wide as too narrow.", "r²SCAN+U can choose the wrong magnetic order, or give one to a crystal that really has none."], "caution": "Some of these results are doubtful; see the notes after them.", "structure": {"cell": {"a": 5.863, "c": 8.391}, "sites": [["Mg", "4a", 0, 0.2485, 0], ["Ga", "4c", 0.2486, 0.2486, 0.375], ["V", "4b", 0.5, 0.2501, 0], ["O", "8d", 0.0127, 0.2567, 0.7522], ["O", "8d", 0.2555, 0.4904, 0.9956]], "relaxed_in": "r²SCAN+U (U = 1 eV on V)", "starting_structure": "a calculated one from the Open Quantum Materials Database"}, "values": {"gap_slope_with_pressure_meV_per_GPa": -4.1, "gap_slope_with_log_volume_eV": 0.79, "least_direct_gap_slope_with_log_volume_eV": 0.54, "log_moment_slope_with_log_volume": 0.21, "hydrostatic_bulk_modulus_GPa": 193}, "ground_state": {"method": "r²SCAN+U", "program": "dft", "energy_above_hull_meV_per_atom": 0, "band_gap_eV": 1.48, "magnetic_order": "antiferromagnetic"}, "notes_on_the_results": {"notes": ["With 2% less and more volume (steps of 0.02 in ln V), and the shape and atoms relaxed, in the same magnetic order, the pressure changes by +4.03 and −3.70 GPa, which is a bulk modulus of 193 GPa. Each 1% of volume changes a by 0.32% and c by 0.35%.", "The r²SCAN+U gap changes by −16 meV when squeezed and by +16 meV when stretched, so dE/d ln V is 0.79 eV and dE/dP is −4.1 meV per GPa.", "The least direct gap changes by −11 meV when squeezed and by +11 meV when stretched, so its dE/d ln V is 0.54 eV and its dE/dP is −2.8 meV per GPa.", "The integral of the spin density's size, which is 0.29 μB per atom, changes by −0.43% when squeezed and by +0.42% when stretched, so d ln m/d ln V is 0.21.", "A slope of under 1 eV in the volume is within the method's error, so even its sign is unsure."]}, "run_times": {"this_property": ["r²SCAN+U relaxation in a fixed cell, 5 runs (28 atoms, 150 k-points, spin-polarised): from 49 s (2 steps) to 2.5 min (5 steps) on 16 vCPUs (AMD EPYC), summing to 7.2 min.", "r²SCAN+U single point with band energies, 3 runs (28 atoms, 150 k-points, bands at 24 k-points, spin-polarised): 32 to 35 s each on 16 vCPUs (AMD EPYC), summing to 1.7 min.", "Together these used 2.4 vCPU-hours."]}}